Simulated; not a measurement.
{"formula": "K4Pa3NpN8", "space_group": "R-3m", "property": "Bader charges", "method": {"name": "r²SCAN, with Bader's analysis of the density", "program": "our DFT code", "known_error": "In our tests on over 100 crystals, our DFT code's and VASP's mean charges of an element differed by 0.01 e in the median, and by about 0.3 e at most, in perchlorates, where our DFT code's match a calculation with all the electrons."}, "notes": ["Sites are numbered by element in the order of the structure's list, and are given only where an element's atoms differ by 0.05 e or more.", "A Bader charge is not an oxidation state: in a salt it's usually smaller, and in an alloy it also counts how the atoms share the space.", "Our own script averages the atoms' charges, and gives any maximum of the density on a bond between two like atoms of a non-metal or metalloid to those atoms.", "The values leave out spin–orbit coupling.", "The remaining notes are on the crystal's structure and ground state.", "Few compounds of Pa have been made, so a missing competing phase is likelier than usual.", "A partly filled 5f shell has several states in r²SCAN, and a calculation can end in one that is up to 0.1 eV per atom above the lowest, with another gap and another ranking of the magnetic orders.", "The ground state's moments on neptunium are the spins alone, without the orbital moments that spin–orbit coupling brings. The real moments on neptunium, and their order, may be quite different, or they may vanish.", "r²SCAN puts the filled 5f levels of neptunium too high and the empty ones too low, so the real gap may be much wider than r²SCAN's.", "With spin–orbit coupling a gap in r²SCAN is usually too narrow, so it needn't be nearer the real one than the gap without.", "r²SCAN can choose the wrong magnetic order, or give one to a crystal that really has none."], "caution": "The crystal's structure or ground state is in some doubt; see the notes after the results.", "values": {"mean_charges_e": {"K": 0.77, "Pa": 2.51, "Np": 2.24, "N": -1.61}, "charges_of_unlike_sites_e": {"N1": -1.64, "N2": -1.59}, "mean_basin_volumes_Å3": {"K": 20.0, "Pa": 17.6, "Np": 17.1, "N": 16.7}}, "structure": {"cell": {"a": 7.167, "c": 19.125}, "sites": [["K", "3a", 0, 0, 0], ["K", "9e", 0.5, 0, 0], ["Pa", "9d", 0.5, 0, 0.5], ["Np", "3b", 0, 0, 0.5], ["N", "6c", 0, 0, 0.2205], ["N", "18h", 0.1653, 0.8347, 0.5535]], "relaxed_in": "r²SCAN", "starting_structure": "a calculated one from the Alexandria database"}, "ground_state": {"method": "r²SCAN", "program": "our DFT code", "energy_above_hull_meV_per_atom": 21, "magnetic_order": "ferromagnetic", "kind_of_order_is_decided_in_this_method": false}, "notes_on_the_results": {"notes": ["The remaining notes are on the crystal's structure and ground state.", "The magnetic order is undecided, since an order that lay near or below parallel spins in rougher runs has no final run on this structure.", "A distortion to a lower symmetry strains the crystal by up to 0.9% and shifts atoms by up to 0.08 Å, which is averaged out in the structure that is given."]}, "run_times": {"this_property": ["Our DFT code, r²SCAN single point with Bader charges (32 atoms, 100 k-points, spin-polarised): 3.3 min on 16 vCPUs (Intel Xeon)."]}}